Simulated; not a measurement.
{"material": "amorphous Si₇₈B₂₂ oxynitride with 12% N", "family": "silicate glasses and oxynitrides", "design": {"base": "Si", "second": "B", "second_percent": 22, "third": null, "third_percent": 0, "fourth": null, "fourth_percent": 0, "nitrogen": 12}, "nominal_atomic_percent": {"B": 7.91, "N": 7.69, "O": 56.38, "Si": 28.03}, "method": "One cell of this glass, which learned potentials quenched from the melt and DFT then relaxed. One cell's values scatter about the glass's. Springs kept the hot anions from pairing. So fast a quench leaves more disorder than a real glass has, and the composition may really crystallise or unmix. VASP then calculated the cells in r²SCAN+rVV10 at one k-point, without spin. A cell counts as relaxed if no force is over 0.15 eV/Å. A learned potential proposes how the ions follow a strain or a field, and directions in which it slides are pinned. That can leave one cell's modulus a fifth too high. The moduli are Voigt's averages, an upper bound. Neighbours are counted within 1.32 times the cation's usual distance to its three nearest anions, and their means are over the cations. The mean bond length averages each kind of bond's median. The formation energy is from the elements' crystals and molecules, whose runs had their own cutoff and k-meshes, with no correction. The electrons' responses are plain r²SCAN's. The spectrum is of independent electrons on a finer mesh, with the empty bands raised by HSE06's shift. Tauc's line is fitted where α is 30,000 to 200,000 per cm, and no gap is given where it ends well below the cells' lowest transitions. The index is at 633 nm, from ε∞ in a finite field, with that spectrum's dispersion.", "check_against_measurements": {"summary": "Against measurements on dense films and bulk glasses of oxides and oxynitrides, this method's mean error, and its root-mean-square error in a change, were: density 1% low and 5% (45 cases); Young's modulus 18% low and 21% (29 cases); index 1% high and 3% (34 cases); dielectric constant κ 3% low and 37% (76 cases); Tauc gap 13% low and 23% (31 cases, and 1 with no value). Over amorphous materials of all sorts, they were 1% high and 2% for 50 bond lengths, and 1% high and 13% for 53 coordination numbers. No formation energy or thermal conductivity was compared.", "properties": {"density": {"bar": "met", "least_change_taken_as_resolved": "12%"}, "Young's modulus": {"bar": "missed, with an error in a change of 21% (23% among films), against a bar of 11% and 64% for predicting no change", "least_change_taken_as_resolved": "26%"}, "refractive index": {"bar": "missed, with an error in a change of 4.1% among films, against a bar of 3.5% and 19% for predicting no change", "least_change_taken_as_resolved": "7%"}, "dielectric constant κ": {"bar": "missed, with an error in a change of 37% (45% among films), against a bar of 15% and 90% for predicting no change", "least_change_taken_as_resolved": "57%"}, "Tauc gap": {"bar": "missed, with an error in a change of 23%, against a bar of 9% and 39% for predicting no change", "least_change_taken_as_resolved": "26%"}, "mean bond length": {"bar": "missed, with an error in a change of 2.7% among films, against a bar of 2% and 22% for predicting no change", "least_change_taken_as_resolved": "4%"}, "mean coordination number": {"bar": "missed, with an error in a change of 13% (15% among films), against a bar of 10% and 69% for predicting no change", "least_change_taken_as_resolved": "17%"}}}, "caution": "Some of these results are doubtful; see the notes after them.", "atoms_in_the_cell": {"B": 8, "N": 8, "O": 56, "Si": 28}, "density_g_per_cm3": 2.058, "youngs_modulus_gpa": 57.655, "mean_coordination": 3.722, "mean_bond_length_angstrom": 1.599, "formation_energy_ev_per_atom": -2.583, "static_dielectric_constant": 3.683, "refractive_index": 1.475, "tauc_gap_ev": 7.035, "bulk_modulus_gpa": 36.0, "shear_modulus_gpa": 23.378, "electronic_dielectric_constant": 2.151, "hse06_gap_between_levels_at_gamma_ev": 6.352, "failures": [], "structure_from_the_learned_potential": {"cubic_cell_side_angstrom": 11.502, "positions_angstrom": {"B": [[5.839, 0.865, 5.543], [7.004, 5.472, 6.233], [9.472, 4.007, 10.085], [2.104, 3.368, 11.154], [9.156, 6.165, 5.311], [8.67, 9.913, 9.001], [4.093, 8.245, 10.534], [11.271, 5.555, 3.815]], "N": [[9.662, 10.162, 8.254], [7.031, 1.646, 5.914], [2.799, 10.658, 4.395], [3.107, 8.95, 9.686], [2.719, 10.407, 7.254], [4.776, 0.431, 6.383], [11.308, 3.793, 1.518], [11.485, 6.303, 2.539]], "O": [[2.969, 2.458, 0.208], [5.045, 3.153, 1.632], [6.924, 3.102, 3.502], [6.971, 6.575, 11.263], [4.447, 6.918, 10.314], [4.072, 0.278, 9.086], [10.79, 11.214, 3.175], [7.565, 9.533, 9.573], [8.557, 0.981, 3.63], [1.577, 11.293, 2.016], [8.936, 7.495, 5.548], [6.484, 7.336, 8.813], [3.656, 1.187, 2.541], [10.314, 5.818, 4.711], [6.185, 4.542, 6.786], [9.556, 10.967, 5.561], [11.48, 5.817, 11.277], [6.848, 8.531, 4.339], [4.527, 9.177, 5.825], [5.198, 9.659, 8.392], [5.895, 0.689, 4.166], [2.645, 6.335, 3.054], [1.299, 8.672, 2.954], [0.891, 2.895, 10.701], [6.67, 0.632, 8.288], [6.426, 9.57, 1.946], [9.269, 5.639, 0.939], [0.536, 4.446, 4.053], [9.151, 4.975, 9.418], [2.259, 8.025, 5.206], [9.807, 2.982, 10.846], [4.361, 6.7, 5.023], [6.997, 4.945, 1.721], [7.565, 3.016, 8.315], [1.688, 6.68, 9.529], [1.906, 7.174, 0.72], [8.24, 5.185, 5.656], [3.868, 10.1, 2.03], [11.112, 1.184, 0.897], [6.564, 6.748, 6.235], [4.786, 7.597, 2.426], [0.93, 8.725, 7.997], [2.397, 4.709, 11.145], [0.148, 11.402, 7.289], [4.977, 2.639, 8.192], [5.896, 4.842, 9.45], [2.48, 3.545, 2.486], [8.723, 9.835, 3.227], [4.778, 8.894, 0.011], [5.017, 5.058, 3.338], [7.262, 9.091, 6.951], [3.254, 7.359, 7.47], [9.276, 1.217, 7.472], [0.611, 1.914, 3.247], [0.546, 9.74, 5.5], [7.922, 7.461, 2.14]], "Si": [[1.663, 9.296, 4.42], [7.775, 6.205, 1.119], [7.41, 8.028, 5.752], [6.142, 3.803, 8.223], [10.832, 5.427, 1.205], [0.894, 3.446, 2.836], [1.04, 10.063, 7.045], [3.661, 7.794, 5.957], [3.739, 10.64, 5.874], [7.51, 8.842, 2.894], [3.702, 10.229, 8.697], [4.209, 6.444, 3.439], [0.245, 0.643, 2.306], [3.548, 2.575, 1.724], [6.001, 4.05, 2.567], [11.156, 2.663, 0.231], [7.233, 1.692, 4.203], [2.201, 7.904, 8.623], [5.971, 6.366, 9.999], [7.72, 1.627, 7.483], [1.543, 6.101, 11.015], [3.017, 11.228, 2.775], [1.467, 7.164, 2.311], [6.573, 8.88, 8.403], [9.394, 11.111, 3.959], [4.948, 9.009, 1.615], [5.086, 1.011, 8.038], [10.027, 11.31, 7.108]]}}, "structure_relaxed_by_dft": {"cubic_cell_side_angstrom": 11.491, "positions_angstrom": {"B": [[5.831, 0.852, 5.551], [6.987, 5.477, 6.233], [9.411, 4.008, 10.101], [2.111, 3.352, 11.132], [9.141, 6.166, 5.296], [8.681, 9.893, 8.996], [4.07, 8.24, 10.527], [11.268, 5.571, 3.796]], "N": [[9.675, 10.107, 8.237], [7.027, 1.63, 5.914], [2.789, 10.663, 4.393], [3.084, 8.937, 9.677], [2.709, 10.392, 7.25], [4.763, 0.435, 6.391], [11.292, 3.801, 1.522], [11.487, 6.316, 2.517]], "O": [[2.98, 2.44, 0.191], [5.055, 3.152, 1.61], [6.901, 3.075, 3.51], [6.936, 6.572, 11.283], [4.424, 6.91, 10.314], [4.054, 0.278, 9.095], [10.801, 11.2, 3.192], [7.56, 9.549, 9.563], [8.557, 0.965, 3.631], [1.587, 11.294, 2.007], [8.922, 7.499, 5.546], [6.476, 7.338, 8.827], [3.67, 1.191, 2.537], [10.276, 5.817, 4.658], [6.17, 4.551, 6.8], [9.537, 10.934, 5.565], [11.482, 5.804, 11.244], [6.838, 8.556, 4.344], [4.524, 9.176, 5.813], [5.18, 9.651, 8.401], [5.895, 0.655, 4.168], [2.651, 6.335, 3.033], [1.316, 8.675, 2.933], [0.885, 2.882, 10.703], [6.653, 0.63, 8.287], [6.44, 9.559, 1.921], [9.273, 5.664, 0.915], [0.558, 4.469, 4.042], [9.054, 4.99, 9.474], [2.266, 8.021, 5.185], [9.784, 2.979, 10.84], [4.365, 6.693, 5.004], [7.04, 4.905, 1.726], [7.557, 3.015, 8.316], [1.697, 6.653, 9.493], [1.917, 7.168, 0.692], [8.222, 5.187, 5.658], [3.879, 10.087, 2.046], [11.09, 1.188, 0.911], [6.546, 6.758, 6.232], [4.8, 7.59, 2.408], [0.921, 8.704, 7.975], [2.408, 4.694, 11.117], [0.143, 11.397, 7.277], [4.968, 2.638, 8.198], [5.887, 4.839, 9.458], [2.487, 3.543, 2.46], [8.734, 9.813, 3.216], [4.765, 8.899, 0.002], [5.033, 5.058, 3.316], [7.249, 9.097, 6.961], [3.256, 7.35, 7.45], [9.259, 1.195, 7.485], [0.617, 1.922, 3.248], [0.542, 9.724, 5.487], [7.905, 7.433, 2.171]], "Si": [[1.664, 9.293, 4.405], [7.773, 6.194, 1.127], [7.399, 8.04, 5.756], [6.13, 3.802, 8.23], [10.833, 5.439, 1.19], [0.903, 3.456, 2.831], [1.03, 10.052, 7.035], [3.665, 7.786, 5.939], [3.731, 10.636, 5.874], [7.506, 8.833, 2.894], [3.68, 10.219, 8.7], [4.215, 6.437, 3.419], [0.253, 0.645, 2.312], [3.558, 2.568, 1.705], [6.01, 4.034, 2.559], [11.134, 2.667, 0.238], [7.228, 1.666, 4.206], [2.197, 7.889, 8.6], [5.95, 6.365, 10.006], [7.708, 1.621, 7.486], [1.558, 6.086, 10.984], [3.025, 11.225, 2.774], [1.478, 7.167, 2.286], [6.559, 8.882, 8.411], [9.398, 11.085, 3.962], [4.955, 9.006, 1.601], [5.066, 1.01, 8.044], [10.009, 11.28, 7.112]]}}, "notes_on_the_results": {"known_limit": "Over the 6 cells of amorphous Si₇₈B₂₂ oxynitride with 12% N, 3 of the 49 B atoms have only two neighbours. The learned potential's fast quench often leaves such atoms, so boron's coordination here, and the properties that depend on it, needn't be a real glass's."}, "run_times": ["melt and quench on the learned potential PET-MAD-S 1.6 (with VASP's single points, to correct its pressure), 6 runs (100 to 103 atoms): 5,930 to 8,132 s each on 4 vCPUs (AMD EPYC).", "r²SCAN+rVV10 relaxation in VASP, 6 runs (100 to 103 atoms): 277 to 643 s each on 16 vCPUs (AMD EPYC, Intel Xeon).", "r²SCAN response to a field in VASP, 4 runs (100 to 103 atoms): 939 to 1,726 s each on 16 vCPUs (AMD EPYC, Intel Xeon).", "r²SCAN response to a field in VASP (again, by damped steps, as the Born charges had missed their sum rule) (100 atoms): 1,096 s on 16 vCPUs (Intel Xeon).", "r²SCAN+rVV10 force constants in VASP, 4 runs (100 to 103 atoms): 443 to 1,444 s each on 16 vCPUs (AMD EPYC, Intel Xeon).", "r²SCAN+rVV10 elastic constants in VASP, 6 runs (100 to 103 atoms): 627 to 1,060 s each on 16 vCPUs (AMD EPYC, Intel Xeon).", "HSE06 levels in VASP, 4 runs (100 to 103 atoms): 96 to 189 s each on 16 vCPUs (AMD EPYC).", "r²SCAN optical spectrum in VASP, 4 runs (100 to 103 atoms): 392 to 732 s each on 16 vCPUs (AMD EPYC)."]}